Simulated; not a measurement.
{"step": "Al(CH3CH(CH2)CH3)3* + IrCl(CO)3* → Al(CH3CH(CH2)CH3)3Cl* + Ir(CO)3*", "abbreviations": {"CH3CH(CH2)CH3": "isobutyl, C4H9"}, "face": "IrAl(110)", "about": "Part of a network of reactions for the thermal atomic layer deposition of IrAl on itself. The slab was cut from the crystal at rev-vdW-DF2's lattice (a = 3.006 Å), and is 6.5 Å thick, with its lowest 50% of atoms held and Al and Ir outermost. In rev-vdW-DF2 it had the lowest surface energy, by only 1 to 3%, of 8 endings of 5 low-index faces that aren't polar, each in its smallest cell, at chemical potentials midway between those of the film's equilibria with its two neighbouring solids. In rev-vdW-DF2's tests of this slab with Cl, CO and an adatom, a finer k-mesh than the energies' moved an energy of adsorption by up to 0.04 eV (2.2%), a wider cell (where the site was the same) by 0.02 eV (1.0%), and more held layers by 0.08 eV (4.1%), where the percentages are of those energies' mean size.", "method": "Plane-wave PAW DFT in our DFT code. rev-vdW-DF2 made the structures and vibrations, from starts that learned potentials proposed, and r²SCAN+rVV10, optB88-vdW and RPBE are single points on those structures. optB88-vdW is close kin to rev-vdW-DF2, so their agreement shows little, and RPBE has no dispersion, so it binds large fragments too weakly. A star marks what is adsorbed. Each fragment is alone in its cell on a clean face, where a film that grows is crowded and rough. Energies are electronic, with no zero-point energy unless they say so. The slab is Al56Ir56, with its lowest 56 atoms held, in a cell of 1.79 nm² by 25 Å, with a dipole correction. Its k-mesh is 2×2 shifted for structures and 2×2 shifted for energies, which are extrapolated from a Gaussian smearing of 0.2 eV. Each energy had a search for lower electronic states. rev-vdW-DF2's also tested for a magnet, and the other methods have spin only where it found one. Wavenumbers are with the slab held still, so by the reduced mass the stretch of a bond to one of its atoms is too low, by up to about half where that atom is much the lighter. Reactants and products are each at their lowest found, and apart, from runs that aren't among those timed here. For a metal complex that any cycle doses, a whole silane, H2, O2, O3 and N2O, that is only among the forms in which it lands from the gas. Atoms count as bonded within 1.22 times the sum of their covalent radii plus 0.1 Å, and hollows of different stacking aren't told apart.", "search": "The learned potential PET-MAD began 18 scans and 40 guesses with the bonds half made, and refined the lowest, which it also tried at 24 other places. Another learned potential climbed from 32 copies of the lowest tops. DFT tried 1 of the lowest paths, and a lower one may exist. Moves between sites and conformers are taken to be faster than the step. One calculator jumped between all these structures, which is the likely cause of any warning on its trajectory's energy.", "known_errors": ["Against 15 barriers of small molecules on Ru, Rh, Ir and NiAl, derived from measurements (three are those of functionals that match molecular beams, one of them RPBE), the mean absolute error was 0.41 eV (46% of the mean size) in rev-vdW-DF2, 0.50 (55%) in r²SCAN+rVV10, 0.35 (39%) in optB88-vdW and 0.16 (18%) in RPBE. On average rev-vdW-DF2 put the 7 from the gas 0.56 eV (77%) too low, the 5 splittings on the surface 0.29 eV (31%) too low and the 3 recombinations 0.28 eV (22%) too high. In rev-vdW-DF2, 29 differences between them of over 0.2 eV (0.87 on average) were 58% off, and 86% had the right sign. So rev-vdW-DF2 missed our pass mark (0.2 eV and 25%, with differences under 50% off and 85% right in sign). RPBE met it. Trends between faces are barely tested. No measured case had a halogen, a precursor or a large ligand, or was on Mo or a silicide.", "In all 26 whole reactions that were checked against tabulated enthalpies (of metal halides, carbonyls and RuO₄), all four methods put the way from the gaseous precursor to the film too far uphill, by a mean 1.6 to 1.9 eV a molecule (47% to 57% of the mean size). Their spread doesn't show this error, and how it's shared among the steps is unknown.", "A random 162 steps were searched again on PET-MAD alone, about three times as hard and from another seed. In rev-vdW-DF2 its top was over 0.1 eV lower (about 14% of a typical barrier) in 24, and that much higher in 11. Only 10 of the lower ones were converged saddles that lead to the products, and those were at most 0.5 eV lower.", "As a test of the program alone, VASP made r²SCAN+rVV10 single points on the same structures for 1099 steps of smaller fragments without spin. Its barriers differed from our DFT code's by a mean 0.004 eV (0.6% of their mean size), and by at most 0.03."], "outcome": "On the lowest proposed path DFT couldn't converge this step's saddle, so the barrier is only an estimate, which may be too high or too low. The top is no stationary point: DFT relaxed it with its reacting coordinates held where PET-MAD's path was highest, and with springs on any other bond within the adsorbate that was about to part. ", "reaction_energy_eV": {"rev-vdW-DF2": -0.38, "r²SCAN+rVV10": -0.3, "optB88-vdW": -0.48, "RPBE": -0.84, "range": "0.54 eV, 108% of their mean size (0.18 eV without RPBE)", "signs": "agree"}, "in_rev-vdW-DF2": {"apart": {"Al(CH3CH(CH2)CH3)3*": "Al to 1 Ir; H to 1 Ir (×2)", "IrCl(CO)3*": "Ir to 1 Al and 2 Ir; C to 1 Al and 1 Ir; O to 1 Al; C to 1 Ir; Cl to 1 Al and 1 Ir", "Al(CH3CH(CH2)CH3)3Cl*": "C to 1 Ir; Cl to 1 Ir", "Ir(CO)3*": "Ir to 2 Al and 2 Ir; C to 1 Ir (×2)"}, "at_the_top": {"bonds_to_the_slab_Å": {"Al1–Ir(s)": [2.9], "Al1–Al(s)": [3.17], "H6–Ir(s)": [1.96], "H17–Ir(s)": [1.92], "Ir41–Al(s)": [2.49], "Ir41–Ir(s)": [2.7, 2.72], "C42–Ir(s)": [2.08], "C44–Ir(s)": [2.07], "Cl48–Al(s)": [2.24]}, "own_bonds_Å": {"Al1–C2": 2.02, "C2–C5": 1.51, "C5–H6": 1.19, "C5–C7": 1.53, "C5–C11": 1.52, "Al1–C15": 2.09, "C15–H17": 1.18, "C15–C18": 1.54, "C18–C20": 1.54, "C18–C24": 1.53, "Al1–C28": 2.03, "C28–C31": 1.52, "C31–H32": 1.17, "C31–C33": 1.53, "C31–C37": 1.52, "Ir41–C42": 2.03, "C42–O43": 1.18, "Ir41–C44": 2.03, "C44–O45": 1.19, "Ir41–C46": 1.86, "C46–O47": 1.16}, "bader_charge_e": -1.38, "bader_charges_e": {"Al1": 2.11, "C2": -0.61, "C5": 0.05, "C7": 0.02, "C11": 0.01, "C15": -0.59, "C18": 0.08, "C20": 0.02, "C24": 0.02, "C28": -0.61, "C31": 0.05, "C33": 0.02, "C37": -0.0, "Ir41": -0.07, "C42": 0.78, "O43": -1.1, "C44": 0.77, "O45": -1.11, "C46": 0.94, "O47": -1.11, "Cl48": -0.72}, "work_function_eV": {"clean": 5.18, "with_it": 5.08}, "d_band_centre_of_the_bonded_atoms_when_clean_eV": -1.7, "largest_move_of_a_slab_atom_Å": 0.21, "wavenumbers_cm-1": "45i 41 44 49 55 63 67 70 77 78 82 88 91 93 99 110 116 126 134 138 147 149 155 175 195 209 210 223 231 239 250 256 261 273 284 294 308 341 352 378 384 390 391 395 397 424 427 435 445 454 467 508 518 540 541 579 589 593 621 663 798 806 809 849 863 885 900 920 928 932 934 943 946 962 997 1008 1024 1033 1063 1082 1103 1106 1117 1127 1131 1161 1177 1198 1211 1242 1254 1257 1288 1302 1333 1337 1339 1353 1354 1362 1382 1392 1404 1420 1423 1425 1427 1428 1438 1439 1444 1447 1447 1450 1758 1791 1935 1983 2128 2168 2866 2886 2888 2901 2907 2911 2918 2918 2919 2922 2937 2958 2967 2967 2973 2978 2980 2981 2994 2995 2998 3003 3015 3023", "structure_Å": "Al1 0.00 0.00 2.55; C2 -0.61 -1.70 3.45; H3 0.30 -2.31 3.55; H4 -0.86 -1.34 4.47; C5 -1.76 -2.57 2.97; H6 -1.71 -2.58 1.78; C7 -1.62 -4.04 3.36; H8 -1.68 -4.13 4.46; H9 -2.43 -4.65 2.92; H10 -0.65 -4.45 3.05; C11 -3.14 -2.03 3.32; H12 -3.26 -2.01 4.41; H13 -3.29 -1.00 2.95; H14 -3.93 -2.67 2.91; C15 -1.53 1.43 2.49; H16 -2.52 0.99 2.26; H17 -1.19 2.10 1.59; C18 -1.69 2.38 3.69; H19 -0.74 2.91 3.84; C20 -1.99 1.55 4.95; H21 -2.91 0.96 4.82; H22 -1.17 0.85 5.19; H23 -2.12 2.21 5.81; C24 -2.79 3.42 3.49; H25 -2.88 4.08 4.36; H26 -3.77 2.93 3.33; H27 -2.58 4.06 2.61; C28 1.51 0.84 3.60; H29 0.99 1.52 4.30; H30 1.86 -0.01 4.21; C31 2.71 1.58 3.02; H32 2.85 1.26 1.91; C33 4.05 1.24 3.68; H34 4.24 0.16 3.65; H35 4.88 1.76 3.17; H36 4.04 1.56 4.73; C37 2.48 3.09 3.02; H38 2.39 3.45 4.06; H39 1.56 3.39 2.49; H40 3.33 3.64 2.57; Ir41 4.77 -4.09 1.96; C42 5.97 -2.45 1.98; O43 6.46 -1.72 2.77; C44 2.86 -4.81 1.92; O45 2.02 -5.15 2.68; C46 5.34 -4.92 3.54; O47 5.74 -5.52 4.45; Cl48 2.71 -1.78 2.31; Al(s) -1.74 -0.11 -0.10; Ir(s) 0.70 -0.86 -0.13; Ir(s) -1.70 -2.71 -0.18; Ir(s) -1.74 2.55 -0.19; Al(s) 5.77 -5.36 0.07; Ir(s) 5.71 -2.57 -0.08; Ir(s) 3.08 -4.47 -0.11; Al(s) 3.22 -1.78 0.13"}}, "notes": ["Whatever has over nine atoms other than H is in a wider cell than the rest. Each energy is taken against its own cell's clean slab."], "doubts": ["Some of these results are doubtful; see the notes after them."], "notes_on_the_results": {"doubts": ["Al(CH3CH(CH2)CH3)3Cl* is 0.13 eV higher in rev-vdW-DF2 in the lowest pose found with no bond past the usual limit."]}, "run_times": ["a search for a fragment's poses with the learned potential PET-MAD (152 atoms): 2,422 s on 16 vCPUs (Intel Xeon).", "a search for a step's saddles with the learned potential PET-MAD (160 atoms): 4,140 s on 16 vCPUs (AMD EPYC).", "rev-vdW-DF2 search for a saddle and its ends in our DFT code, with the learned potential PET-MAD choosing the steps (160 atoms): 1,634 s on 16 vCPUs (AMD EPYC).", "rev-vdW-DF2 relaxation of a slab in our DFT code (112 atoms): 81 s on 16 vCPUs (AMD EPYC).", "rev-vdW-DF2 single point on a slab in our DFT code, with a search for lower electronic states, 3 runs (112 to 160 atoms): 57 to 787 s each on 16 vCPUs (AMD EPYC, Intel Xeon).", "r²SCAN+rVV10 single point on a slab in our DFT code, with a search for lower electronic states, 2 runs (112 to 160 atoms): 245 to 329 s each on 16 vCPUs (AMD EPYC, Intel Xeon).", "optB88-vdW single point on a slab in our DFT code, with a search for lower electronic states, 2 runs (112 to 160 atoms): 65 to 75 s each on 16 vCPUs (AMD EPYC).", "RPBE single point on a slab in our DFT code, with a search for lower electronic states, 2 runs (112 to 160 atoms): 45 to 50 s each on 16 vCPUs (AMD EPYC).", "searches for saddles and their ends with a learned potential, and not DFT (160 atoms): 38 s on one shared H100.", "rev-vdW-DF2 force constants of an adsorbate by finite differences in our DFT code, 8 runs (160 atoms): 1,000 to 3,392 s each on 16 vCPUs (AMD EPYC, Intel Xeon)."]}